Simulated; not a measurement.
{"formula": "In2Zr3OF12", "space_group": "R-3m", "property": "refractive index and optical absorption", "method": {"name": "r²SCAN by independent particles, moved to HSE06's gap, without excitons, local fields, phonons or spin–orbit coupling", "program": "dft", "known_error": "In our tests on 54 crystals with direct gaps over 1.2 eV, it missed the refractive index measured below the gap by 3% on average, while Abbe numbers were about a quarter too high, and absorption near the edge was often only half the measured."}, "notes": ["Coordinates of k are in the reciprocal axes of the conventional cell.", "The remaining notes are on the crystal's structure and ground state.", "The gap of a halide in r²SCAN is typically 25 to 35% too narrow, by our tests."], "values": {"refractive_index_at_long_wavelengths": 1.77, "electronic_permittivity": 3.13, "refractive_index_at_589_nm": 1.81, "refractive_index_at_589_nm_by_polarisation": {"across c": 1.8, "along c": 1.81}, "birefringence_at_long_wavelengths": 0.009, "birefringence_at_589_nm": 0.01, "abbe_number": 30, "onset_of_direct_absorption_at_1_per_μm_eV": 4.45, "onset_above_band_gap_eV": 0.16, "onset_of_direct_absorption_at_10_per_μm_eV": 5.31, "direct_absorption_at_589_nm_per_μm": 0, "efficiency_of_an_ideal_solar_cell_0.5_μm_thick_by_direct_absorption_percent": 0.0}, "structure": {"cell": {"a": 7.725, "c": 29.891}, "sites": [["In", "3a", 0, 0, 0], ["In", "3b", 0, 0, 0.5], ["In", "6c", 0, 0, 0.1453], ["Zr", "18h", 0.151, 0.849, 0.2731], ["O", "6c", 0, 0, 0.2886], ["F", "18f", 0.3509, 0, 0], ["F", "18h", 0.1116, 0.8884, 0.5947], ["F", "18h", 0.1424, 0.8576, 0.2058], ["F", "18h", 0.1657, 0.8343, 0.9253]], "relaxed_in": "r²SCAN", "starting_structure": "a guess, made by putting other elements into another crystal's structure, and relaxing or resizing it with learned potentials"}, "ground_state": {"method": "r²SCAN", "program": "dft", "energy_above_hull_meV_per_atom": 0, "magnetic_order": "none"}, "notes_on_the_results": {"notes": ["Every transition is moved up by 0.86 eV, which makes the least direct gap 4.31 eV, as in HSE06. The band gap in HSE06 is 4.28 eV, and without phonons nothing is absorbed between the two.", "The transition across r²SCAN's least direct gap, at a point near k = (0.34, 0.32, 0), is forbidden or nearly so: its Kane energy 2|p|²/m is under 0.01 eV. The first transition at that point whose mean Kane energy is 1 eV or more lies 1.59 eV higher.", "The polarisations' onsets lie close together: their spread, from where one reaches 1 per μm to where all do, is 0.01 eV.", "Up to 11 eV, the mean ε₂, smoothed by 0.1 eV, has peaks of 3.1 at 5.5 eV, 2.8 at 7.8 eV and 2.8 at 8.5 eV.", "The onsets share the error of HSE06's gap. In our tests on crystals other than halides to which it gave 4 to 6 eV, HSE06 missed 14 measured band gaps by 0.4 eV on average, nearly always too narrow, and 28 edges of absorption by as much, either way."]}, "run_times": {"this_property": ["HSE06 single point with band energies (36 atoms, 16 k-points, bands at 3 k-points): 52 s on 16 vCPUs (AMD EPYC).", "r²SCAN single point with independent-particle optics (36 atoms, 49 k-points, 291 bands, k·p interpolation between the k-points): 2.7 min on 4 vCPUs (AMD EPYC).", "r²SCAN single point with independent-particle optics (36 atoms, 49 k-points, 1 k-point for the optics, 87 empty bands): 38 s on 4 vCPUs (AMD EPYC).", "Together these used 27 vCPU-minutes."]}}